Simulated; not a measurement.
{"capacitor": "A film of polar (Pca2₁) Hf₀.₅Zr₀.₅O₂ (001), 8 cation planes thick, at +1% strain, between W(110) electrodes", "model": "It's a periodic stack at 0 K, which starts as one domain with abrupt, coherent interfaces, though the search may move their outermost anions. One slab of the electrode joins the film's top to the next image's bottom, which shorts the capacitor. The cell's area is 80.8 Å², each plane has 6 of the film's cations, and the electrodes are strained onto it. The alloy is one ordered arrangement, with the same composition in every layer, so its gap can differ from a random alloy's. The strain is biaxial, and counted from the stress-free polar bulk. Below, the bulk is a crystal that is held at the film's lattice in the plane, and relaxed across it. Unless a change is named, the film starts stoichiometric, with each face ending in half of a plane of O, one for each outermost cation. Polarisation is counted from the cubic fluorite's, with every O kept between its two planes of cations.", "method": "Plane-wave PAW DFT in VASP 6.6.1 at 520 eV, with 2 irreducible k-points, Gaussian smearing of 0.15 eV and no spin. For each face the learned potential PET-MAD proposed structures, from a basin-hopping search of the registry and the outermost atoms' places, at one orientation of the electrode. Where it found several low ones, they were ranked by three DFT steps each, in a film of 6 cation planes whose middle was held as in the bulk. The whole stack's atoms and its third cell vector were then relaxed in r²SCAN+rVV10, with PET-MAD proposing the steps. Every other method is a single point on that structure. A barrier is the distance from the Fermi level to the film's band edge, extrapolated to its outermost cations along the straight line of the electrostatic potential at its middle's atoms, whose slope is the field. In a polar (001) fluorite that line is fitted with a tail from each face, which falls to 31% a plane, so its field is the one that the middle would have without the faces' distortions. r²SCAN+rVV10's edges are those of a crystal that repeats the film's middle, on a Γ-centred mesh and without spin–orbit coupling. Each other method's edges are those, moved by its difference from r²SCAN+rVV10 in the bulk. r²SCAN+rVV10, PBEsol, LDA and RPBE, whose gaps are too small, are each self-consistent in the whole stack, as is TASK, whose gap is wider. The values with HSE06's edges keep r²SCAN+rVV10's potential and Fermi level in the stack. The polarisation is the Berry phase of the crystal that repeats the middle, and the displacement field adds the electrons' response to the film's field, by PBEsol's optical permittivity. A layer's offset is null where it lacks a fifth or more of the bulk's anions. A contact is a pair within 1.2 times the sum of its covalent radii, and isn't a bond where anions lie between two metals.", "known_errors": "These ideal interfaces miss our marks against measured ones, which are rough, oxidised and full of defects. Our 52 barriers with HSE06's edges are a mean of 0.6 eV (28%) off, counting three that we couldn't calculate as wholly wrong, and their changes between electrodes 0.47 eV (94%), with 71% of signs right. In GaN the Fermi level always came out too near the valence band, by up to 1.2 eV. In our own tests, HSE06 in the whole stack differed from its edges alone by a mean of 0.15 eV, and by up to 0.7 (25%). An electrode twice as thick moved two stacks' barriers by up to 0.07 eV (3%), and Quantum ESPRESSO matched VASP's PBEsol barriers to a mean of 0.01 eV (under 1%). The barriers' changes on switching also miss our mark. Eight are a mean of 0.7 eV (130%) from measured ones, which is worse than guessing no change. SrRuO₃'s screening length on BaTiO₃ is 2.1 and 3.4 times two measured ones. An electrode twice as thick moved two stacks' changes by 0.05 eV (14 and 10%). Faces of nearly the same energy can have very different barriers, and the search can miss a lower one. Between HfO₂, Hf₀.₅Zr₀.₅O₂ and ZrO₂ on one electrode, beyond the usual shift between those films, 30% of the barriers differed by over 0.25 eV (14% of their mean), and the worst by 2.5 eV, which can reverse the change on switching. So such a difference may come from the face that was found, and not from the film or electrode.", "numerical_checks": "The relaxation took 6 DFT points, and left a largest force of 0.030 eV/Å. With the faces' tails fitted, r²SCAN+rVV10's voltage across the film, as the top's barrier less the bottom's, is 0.53 V, where a plain line gives 0.31. A single point with spin ended with no moment over 0.05 µB. A finer k-mesh moves PBEsol's barriers by up to 0.009 eV (0.2% of its gap), and the voltage across the film from 0.497 to 0.500 V (by 0%).", "the_film's_bulk": {"lattice": "held at the film's in the plane", "atoms_in_its_cell": 12, "that_cell's_r²SCAN+rVV10_edges_A": [5.298, 5.085, 5.026], "angles_deg": [90.0, 90.0, 90.0], "gaps_eV": {"r²SCAN+rVV10": 4.57, "PBEsol": 4.01, "LDA": 3.96, "RPBE": 4.12, "TASK": 5.3, "HSE06": 5.73}, "the_polar_phase's_r²SCAN+rVV10_polarisation_across_the_film_uC_per_cm2": 51.4, "its_PBEsol_optical_permittivity": 5.21}, "the_electrodes": {"crystal": "bcc W", "face": "W(110)", "r²SCAN+rVV10_bulk_a_b_c_A": [3.153, 3.153, 3.153], "principal_strains_to_fit_the_film_percent": [3.2, 1.3], "atomic_planes": 5, "atoms_in_its_first_plane": {"W": 11}}, "on_switching": {"about": "The downward state is the upward one inverted. Each polarity has its own lowest interfaces, so these include any change in their bonding or registry, which a real electrode may not follow. The effective screening length is ε₀ times the barrier's change over the displacement field's, and is negative where that bonding outweighs the imperfect screening.", "either_electrode": {"electron_barrier_with_the_polarisation_pointing_away_less_towards_it_eV": {"r²SCAN+rVV10": -0.53, "PBEsol": -0.5, "LDA": -0.49, "RPBE": -0.51, "TASK": -0.57, "the_methods_agree_in_sign": "yes", "PBEsol_on_a_finer_k-mesh": -0.5}, "r²SCAN+rVV10_effective_screening_length_A": -0.041}}, "polarised_upwards": {"outcome": "It stays polar, with 110% of the bulk's polarisation across its middle.", "between_the_outermost_cation_planes_A": 17.47, "barriers_at_the_bottom_and_top_eV": {"HSE06's edges on r²SCAN+rVV10's line-up": {"for_electrons": [1.94, 2.47], "for_holes": [3.81, 3.28]}, "r²SCAN+rVV10": {"for_electrons": [1.51, 2.04], "for_holes": [3.08, 2.54]}, "PBEsol": {"for_electrons": [1.26, 1.76], "for_holes": [2.76, 2.27]}, "LDA": {"for_electrons": [1.21, 1.7], "for_holes": [2.77, 2.28]}, "RPBE": {"for_electrons": [1.33, 1.83], "for_holes": [2.81, 2.3]}, "TASK": {"for_electrons": [1.83, 2.41], "for_holes": [3.49, 2.92]}, "PBEsol_on_a_finer_k-mesh": {"for_electrons": [1.27, 1.77], "for_holes": [2.76, 2.26]}}, "upward_field_in_the_film_MV_per_cm": {"r²SCAN+rVV10": 3.1, "PBEsol": 2.8, "LDA": 2.8, "RPBE": 2.9, "TASK": 3.3}, "r²SCAN+rVV10_in_the_middle": {"upward_polarisation_of_its_structure_at_no_field_uC_per_cm2": 56.3, "upward_displacement_field_uC_per_cm2": 57.8, "strain_across_the_film_percent": -0.3}, "r²SCAN+rVV10_cation_planes_from_the_bottom": {"height_A": [0.0, 2.48, 4.99, 7.5, 10.01, 12.51, 15.0, 17.47], "cations'_offset_above_their_layer's_anions_A": [null, 0.29, 0.3, 0.31, 0.31, 0.31, 0.31, null], "that_offset_in_the_bulk_A": [0.28, 0.28, 0.28, 0.28, 0.28, 0.28, 0.28, 0.28], "states_at_the_Fermi_level_per_eV_and_cation": [0.11, 0.0059, 0.0003, 2.6e-05, 6.2e-05, 0.00069, 0.0093, 0.23], "cations'_mean_Bader_charge_e": [2.44, 2.67, 2.67, 2.67, 2.67, 2.67, 2.66, 2.28]}, "r²SCAN+rVV10_interfaces": {"bottom": {"outermost_cations_to_the_electrode's_first_plane_A": 2.78, "that_plane's_buckling_A": 0.22, "outermost_non-metals'_heights_beyond_those_cations_A": {"O": [1.15, 1.2, 1.22, 1.38, 1.41, 1.49]}, "contacts_from_the_film_to_the_electrode": [{"pair": "O–W", "per_nm2": 18.6, "shortest_and_mean_A": [2.06, 2.17]}, {"pair": "Hf–W", "per_nm2": 14.8, "shortest_and_mean_A": [2.94, 3.52]}, {"pair": "Zr–W", "per_nm2": 13.6, "shortest_and_mean_A": [2.94, 3.41]}], "Bader_charge_of_the_electrode's_nearer_half_e_per_nm2": 3.26, "outermost_non-metals'_mean_Bader_charges_e": {"O": -1.25}, "search": "PET-MAD relaxed 192 structures, and DFT tried 4. In J/m² over the chosen one they had 0.00, 0.05, 0.14, 0.08 in r²SCAN+rVV10, roughly, and 0.00, 0.04, 0.12, 0.13 on PET-MAD."}, "top": {"outermost_cations_to_the_electrode's_first_plane_A": 2.54, "that_plane's_buckling_A": 0.33, "outermost_non-metals'_heights_beyond_those_cations_A": {"O": [0.3, 0.35, 0.43, 0.45, 0.51, 0.9]}, "contacts_from_the_film_to_the_electrode": [{"pair": "O–W", "per_nm2": 8.7, "shortest_and_mean_A": [2.02, 2.09]}, {"pair": "Zr–W", "per_nm2": 14.8, "shortest_and_mean_A": [2.82, 3.26]}, {"pair": "Hf–W", "per_nm2": 14.8, "shortest_and_mean_A": [2.85, 3.3]}], "Bader_charge_of_the_electrode's_nearer_half_e_per_nm2": -0.04, "outermost_non-metals'_mean_Bader_charges_e": {"O": -1.26}, "search": "PET-MAD relaxed 192 structures, and DFT tried 4. In J/m² over the chosen one they had 0.00, 0.08, 0.08, 0.16 in r²SCAN+rVV10, roughly, and 0.00, 0.06, 0.07, 0.13 on PET-MAD."}}, "r²SCAN+rVV10_structure": {"formula": "O96Hf24Zr24W55", "cell_A": [[5.298, 0.0, 0.0], [0.005, 15.256, 0.0], [-0.379, -1.462, 31.494]], "only_these_atoms_are_printed": "those from 0.7 Å inside the outermost cations' planes to 3.7 Å outside", "atoms_x_y_z_A": "W 3.45 8.19 -2.90; W 2.15 1.31 -2.90; W 0.68 9.73 -2.89; W 5.01 0.00 -2.85; W 3.94 5.60 -2.84; W 1.55 4.26 -2.73; W 1.01 6.90 -2.72; W 2.50 13.71 -2.72; W 3.03 10.98 -2.71; W 0.04 12.32 -2.69; W 4.45 2.65 -2.68; O 1.38 15.20 -1.49; O 4.29 13.92 -1.41; O 3.40 4.18 -1.38; O 0.69 8.48 -1.22; O 3.33 9.37 -1.20; O 0.59 3.36 -1.15; Zr 2.45 2.62 -0.05; Hf 5.08 10.04 -0.04; Zr 2.43 7.71 -0.03; Hf 5.12 5.02 -0.01; Zr 2.54 12.67 0.03; Hf 5.16 15.21 0.09; O 0.77 11.75 0.62; O 3.42 0.93 0.65; O 3.42 6.03 0.67; Hf 0.02 7.57 17.42; Zr 2.79 10.24 17.44; Hf 0.12 2.64 17.46; Hf 0.18 12.82 17.46; Zr 2.73 4.98 17.47; Zr 2.86 15.00 17.54; O 2.12 12.17 17.77; O 4.78 10.94 17.81; O 0.80 5.75 17.89; O 3.40 6.86 17.91; O 4.16 1.19 17.97; O 1.50 1.27 18.37; W 2.15 12.42 19.85; W 4.93 10.92 19.87; W 0.74 5.40 19.88; W 3.26 6.89 19.93; W 1.35 2.69 20.02; W 4.11 1.28 20.02; W 1.55 15.14 20.04; W 3.70 4.04 20.05; W 4.49 13.76 20.05; W 2.61 9.60 20.18; W 0.27 8.25 20.19"}}, "run_times": ["r²SCAN+rVV10 relaxation of the film's bulk crystal in VASP, 2 runs (12 atoms): 974 to 1,108 s each on 32 vCPUs (AMD EPYC).", "r²SCAN+rVV10, PBEsol, LDA, RPBE, TASK band edges of the film's bulk crystal in VASP (12 atoms): 181 s on 32 vCPUs (AMD EPYC).", "HSE06 band edges of the film's bulk crystal in VASP (12 atoms): 2,941 s on 32 vCPUs (AMD EPYC).", "r²SCAN+rVV10 Berry phases and PBEsol optical permittivity of the film's bulk crystal in VASP (12 atoms): 1,072 s on 32 vCPUs (AMD EPYC).", "r²SCAN+rVV10 relaxation of an electrode's bulk crystal in VASP (2 atoms): 181 s on 16 vCPUs (AMD EPYC).", "search for an interface's structure with the learned potential PET-MAD, 2 runs (127 atoms): 724 to 818 s each on 32 vCPUs (AMD EPYC).", "first relaxation of a capacitor with the learned potential PET-MAD, 8 runs (163 to 199 atoms): 24 to 68 s each on 8 vCPUs (AMD EPYC, Intel Xeon).", "r²SCAN+rVV10 relaxation of a capacitor in VASP, with steps from PET-MAD, 8 runs (163 to 199 atoms): 1,499 to 4,658 s each on 32 vCPUs (AMD EPYC, Intel Xeon).", "r²SCAN+rVV10 single point of a capacitor in VASP, with Bader charges by critic2 (199 atoms): 1,743 s on 32 vCPUs (AMD EPYC).", "PBEsol, LDA, RPBE single points of a capacitor in VASP (199 atoms): 1,747 s on 32 vCPUs (AMD EPYC).", "PBEsol single point of a capacitor in VASP (199 atoms): 1,861 s on 32 vCPUs (AMD EPYC).", "r²SCAN+rVV10 single point of a capacitor with spin in VASP (199 atoms): 3,702 s on 32 vCPUs (AMD EPYC).", "TASK single point of a capacitor in VASP (199 atoms): 2,956 s on 32 vCPUs (AMD EPYC).", "r²SCAN+rVV10 band edges and Berry phase of a crystal that repeats the film's middle in VASP (12 atoms): 86 s on 32 vCPUs (AMD EPYC)."]}